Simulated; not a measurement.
{"formula": "Na4Pd3RhO8", "space_group": "C2/m", "property": "plasma frequency and Fermi velocity", "method": {"name": "r²SCAN", "program": "The DFT code and BoltzTraP2 26.3.1", "known_error": "In our tests on 28 metals, its plasma frequencies missed the measured ones by 13% in the median and were mostly too high, most of all in the magnets Fe and FeSn, at 1.7 and 2.6 times the measured."}, "notes": ["BoltzTraP2 interpolated the bands from 893 irreducible k-points. The sums over the Fermi surface are at 300 K, without spin–orbit coupling. The plasma frequency is Drude's, unscreened. All electrons are taken to have one mean free path λ, which isn't calculated. Correlations that make electrons heavier are left out.", "These are the figures of the magnetic order that is given, and can change much with that order.", "The remaining notes are on the crystal's structure and ground state.", "Without a U, r²SCAN can turn an insulating oxide or halide with moments into a metal.", "r²SCAN can give a metal moments that are too large, or that the real one lacks, and can choose the wrong order."], "caution": "Some of these results are doubtful; see the notes after them.", "values": {"plasma_frequency_eV": 0.24, "rms_fermi_velocity_1e5_m_per_s": 0.6, "resistivity_times_mean_free_path_1e-16_ohm_m2": 572, "lowest_plasma_frequency_eV": 0.13, "highest_plasma_frequency_eV": 0.28, "resistivity_times_mean_free_path_along_best_axis_1e-16_ohm_m2": 421, "resistivity_times_mean_free_path_along_worst_axis_1e-16_ohm_m2": null, "spin_polarisation_of_current_percent": -100}, "structure": {"cell": {"a": 11.671, "b": 6.009, "c": 5.988, "beta": 115.79}, "sites": [["Na", "2a", 0, 0, 0], ["Na", "2b", 0, 0.5, 0], ["Na", "4f", 0.25, 0.25, 0.5], ["Pd", "2c", 0, 0, 0.5], ["Pd", "4e", 0.25, 0.25, 0], ["Rh", "2d", 0, 0.5, 0.5], ["O", "4i", 0.1899, 0, 0.7473], ["O", "4i", 0.3163, 0, 0.2524], ["O", "8j", 0.0351, 0.2504, 0.315]], "relaxed_in": "r²SCAN", "starting_structure": "a calculated one from the Alexandria database"}, "ground_state": {"method": "r²SCAN", "program": "dft", "energy_above_hull_meV_per_atom": 42, "magnetic_order": "ferromagnetic", "kind_of_order_is_decided_in_this_method": false}, "notes_on_the_results": {"notes": ["The plasma frequency is 0.28 eV along b, 0.27 at 16° from [101] and 0.13 at 20° from c, with a root mean square of 0.24.", "The resistivity times λ is 421 × 10⁻¹⁶ Ω m² at 17° from [101], 453 along b and 1500 at 21° from [10−1], with a harmonic mean of 572. A product of over 999 isn't given as a value, since it is only rough, and the k-mesh's noise can make it far too low.", "The mean plasma frequency is 0.00 eV for the majority spin and 0.24 eV for the minority spin, which add in squares. In these sums the two spins have 0.00 and 0.07 states per eV and atom. With one relaxation time, the current's spin polarisation is 100%, in favour of the minority spin.", "A plasma frequency under 0.2 eV may be mostly the k-mesh's noise.", "The remaining notes are on the crystal's structure and ground state.", "The magnetic order is undecided, since the lowest states are too close to rank with confidence.", "The ground state's Fermi level lies about 0.3 eV below a gap of about 0.7 eV, with 1 hole between them for every 16 atoms.", "The ground state leaves out spin–orbit coupling, which is strong on Rh, and can change or remove the moments, and with them the order and any gap."]}, "run_times": {"this_property": ["r²SCAN single point with band energies, 6 runs (16 atoms, 512 k-points, spin-polarised): from 35 s (bands at 121 k-points) to 1.8 min (bands at 320 k-points) on 16 vCPUs (Intel Xeon), summing to 6.2 min.", "BoltzTraP2, band interpolation and Boltzmann transport, 3 runs (16 atoms, 5 bands): from 3 s (121 irreducible k-points) to 5 s (893 irreducible k-points) on 4 vCPUs (AMD EPYC), summing to 11 s.", "Together these used 1.7 vCPU-hours."]}}